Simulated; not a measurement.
{"material": "amorphous Al₃₈La₃₂Hf₃₀ oxide", "nominal_atomic_percent": {"Al": 14.34, "Hf": 11.32, "La": 12.08, "O": 62.26}, "how_its_cells_were_made": "The learned potential PET-MAD-S 1.6 cooled 6 melts of about 98 atoms (starting temperature 4200 to 4500 K) at 92 to 99 K/ps, with its pressure corrected to DFT's, to 45% of their starting temperature, and then to 300 K in a few ps. VASP, in r²SCAN+rVV10 without spin, then relaxed each glass's atoms and volume at 0 K. Springs kept the hot anions from pairing. So fast a quench leaves more disorder than a real glass has, and the composition may really crystallise or unmix.", "cells": 6, "density": {"method": "The volume that VASP's r²SCAN+rVV10 gave after the learned potential's quench.", "known_error": "It was 4% from the measured density (root mean square) in 45 oxide glasses and dense films.", "g_per_cm3": 6.29}, "thermal_conductivity": {"method": "Calculated by the harmonic theory of Allen and Feldman, in r²SCAN+rVV10 without spin, by our plane-wave PAW DFT code. That relaxed each cell's atoms again at its volume, to 0.003 eV/Å, and found its force constants by perturbation theory, at 500 eV and Γ. They were interpolated to 4×4×4 wavevectors, with the long-ranged forces of the Born charges. A mode's diffusivity sums its couplings to the others by the heat flux, and we gave that sum's delta function a Gaussian's standard deviation of 1.1 to 1.2 meV, which is four spacings of the lower half of the modes. The modes have Bose–Einstein statistics, and the structure is frozen at every temperature. Anharmonicity, the long free paths of sound waves, any electrons' heat and a film's interfaces are left out.", "known_error": "It usually reads low, and it failed its check on films. For about 55 bulk oxide glasses at room temperature, it gave a median 0.8 of the measured value, and 0.65 to 1.1 for eight in ten. About a quarter of those were measured as diffusivities, which we multiplied by our own heat capacities. For 19 oxide and nitride films the median was 0.8 too, but that range was 0.5 to 1.6, and it predicted the changes between one laboratory's films no better than assuming none. In–Zn and In–Ga–Zn oxides read 0.45 to 0.75, and no oxide of Hf or Zr could be checked. Other temperatures are nearly unchecked, and the cold values can be much lower still, as Si₃N₄'s was at 100 K.", "numerical_tests": "In tests on three to fourteen oxide cells each, other k-points, a higher cutoff or HSE06 moved the value at 300 K by under 2%. Twice the atoms moved Al₂O₃'s by 2%, and SiO₂'s by −1 ± 8%. VASP's force constants, with our own sum, agreed within 3% in two cells.", "cautions": ["Some of these results are doubtful; see the notes after them."], "at_300_k_w_per_m_k": 0.769, "its_standard_error_over_the_cells": 0.01, "by_cell_at_300_k_w_per_m_k": {"1": 0.802, "2": 0.731, "3": 0.76, "4": 0.756, "5": 0.817, "6": 0.747}, "thermal_diffusivity_at_300_k_mm2_per_s": 0.334, "by_temperature_w_per_m_k": {"100 K": 0.374, "150 K": 0.521, "200 K": 0.632, "250 K": 0.712, "300 K": 0.769, "400 K": 0.841, "500 K": 0.882, "600 K": 0.906}, "notes_on_the_results": {"cautions": ["In cell 3, some interpolated modes away from Γ are imaginary, and are left out."]}}, "minimum_thermal_conductivity": {"method": "Cahill and Pohl's formula, for comparison, with the speeds of sound from Voigt's averages of VASP's r²SCAN+rVV10 elastic constants. For those a learned potential proposed how the ions follow a strain.", "known_error": "For about 75 oxides and nitrides, the value at 300 K was a median 1.0 times the measured one, and 0.7 to 1.6 for eight in ten. Such cells' Young's moduli average about a fifth under the measured ones, so the speeds are probably a tenth low.", "longitudinal_and_transverse_speeds_km_per_s": [5.1, 2.59], "at_300_k_w_per_m_k": 0.91, "at_high_temperature_w_per_m_k": 1.0}, "thermodynamics": {"method": "Our harmonic sums over the same r²SCAN+rVV10 modes of our DFT code, at constant volume.", "known_error": "They weren't checked against measurements. They leave out anharmonicity, expansion, the glass transition and the configurational entropy.", "heat_capacity_j_per_g_k": {"100 K": 0.153, "150 K": 0.228, "200 K": 0.287, "250 K": 0.332, "300 K": 0.366, "400 K": 0.409, "500 K": 0.435, "600 K": 0.45}, "vibrational_entropy_at_300_k_j_per_k_and_mole_of_atoms": 19.8, "zero_point_energy_mev_per_atom": 70.2}, "vibrations": {"method": "Our sums over the same harmonic r²SCAN+rVV10 modes and Allen–Feldman diffusivities of our DFT code, with the cells pooled. A participation ratio is 1 where all atoms share a mode's energy equally.", "known_error": "They weren't checked against measurements. In four cells of various glasses, VASP's wavenumbers agreed within about 5 cm⁻¹ (root mean square). So small a cell describes the lowest band poorly, and overstates a localised mode's participation ratio.", "columns": ["per cent of the modes", "their mean diffusivity in mm²/s", "per cent of the conductivity at 300 K", "their mean participation ratio at Γ", "per cent of the infrared intensity at Γ, by the Born charges of every cell"], "by_wavenumber_per_cm": {"0 to 100": [10.0, 0.528, 21.1, 0.2, 1.3], "100 to 200": [17.9, 0.345, 23.9, 0.29, 7.3], "200 to 300": [15.3, 0.291, 15.8, 0.38, 15.7], "300 to 400": [14.5, 0.324, 14.9, 0.38, 20.4], "400 to 500": [12.9, 0.312, 11.2, 0.35, 15.9], "500 to 600": [10.1, 0.29, 6.8, 0.3, 12.8], "600 to 700": [7.5, 0.241, 3.5, 0.23, 10.4], "700 to 800": [6.8, 0.182, 1.9, 0.17, 8.3], "800 to 900": [4.3, 0.162, 0.8, 0.1, 6.8], "900 to 1000": [0.6, 0.062, 0.0, 0.04, 1.0], "1000 to 1100": [0.1, 0.009, 0.0, 0.02, 0.1]}}, "dielectric_response": {"method": "Perturbation theory in r²SCAN+rVV10 by our DFT code, on a shifted 2×2×2 mesh, with the ions' part from the harmonic modes at Γ. One soft mode can dominate that part in a cell, so these are medians over every cell.", "known_error": "These weren't themselves checked against measurements. In 356 oxide cells both constants were a median 2% above those of a method in VASP, whose static constant erred by about 25% against measured oxides. That one was 1.6 to 1.8 times too high for five of nine films with much La or Zr, and only 0.4 to 0.6 of the four highest measured constants, those of Nb₂O₅, SrTa₂O₆, LaLuO₃ and a bismuth borate.", "electronic_dielectric_constant": 3.71, "static_dielectric_constant": 18.1, "mean_born_charges_e": {"Al": 2.8, "Hf": 4.65, "La": 4.11, "O": -2.28}}, "run_times": ["r²SCAN+rVV10 relaxation, perturbation theory with a field and Allen–Feldman sums in our DFT code, 6 runs (98 to 101 atoms): 549 to 685 s each on 16 vCPUs (AMD EPYC)."]}